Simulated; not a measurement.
{"formula": "LaGaO3", "space_group": "Pnma", "property": "the elastic constants, and the bulk, shear and Young's moduli, in a hybrid", "method": {"name": "small strains in a hybrid, starting from the crystal as relaxed in HSEsol", "program": "dft", "run_in": "HSEsol", "in_general": "The crystal is strained slightly along each independent direction, in the hybrid that relaxed it and its own magnetic order. Each cell's atoms are relaxed on a coarse k-mesh, and r²SCAN's change of stress on a fine one corrects for that, except in a magnetic or correlated insulator, or where a strain nearly closes r²SCAN's gap. The moduli are Hill's means at 0 K. The DFT code relaxes the crystal and each strained cell's atoms, and gives the stresses. Our own scripts combine them and fit the constants."}, "structure": {"cell": {"a": 5.451, "b": 7.705, "c": 5.469}, "sites": [["La", "4c", 0.0232, 0.25, 0.4941], ["Ga", "4a", 0, 0, 0], ["O", "4c", -0.0097, 0.25, 0.93], ["O", "8d", 0.2248, 0.5376, 0.7254]], "relaxed_in": "HSEsol", "starting_structure": "a measured one from the Crystallography Open Database"}, "values": {"bulk_modulus_in_GPa": null, "shear_modulus_in_GPa": null, "Young's_modulus_in_GPa": null}, "notes_on_the_results": {"notes": ["There are no elastic constants in HSEsol. The strained cells are first relaxed in r²SCAN, from the hybrid's structure. There a strain of about 1% moves atoms by up to 0.31 Å, too far for the stresses to be taken as linear in it. So in that functional, and at that lattice, the crystal is very soft along that motion, or unstable."]}, "run_times": {"this_calculation": ["r²SCAN relaxation in a fixed cell for the elastic constants, 7 runs (20 atoms, 90 k-points): from 21 s (6 steps) to 2.5 min (21 steps) on 16 vCPUs, summing to 6.0 min."]}}